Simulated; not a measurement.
{"formula": "CaMg2Ga4", "space_group": "C2/c", "property": "relaxed structure and formation energy", "method": {"name": "r²SCAN", "program": "dft", "known_error": "On alloys and other crystals with few anions or none in our tests, it missed measured formation enthalpies by 0.05 eV per atom and volumes by 1.5% on average. Its competing phases and elements may have used any of our builds. Put on one zero, their energies agreed within 0.13 meV per atom in nine of ten, but about one magnetic run in fifty ended in another state."}, "notes": ["A learned potential took the relaxation's first steps, and DFT finished it. No distortion of lower symmetry was looked for, except any that an order of spins or orbitals brings, so the crystal may be unstable against one.", "The hull is built from a list of measured and predicted phases of these elements, in the same method. Most of those were relaxed by a learned potential and then loosely by DFT, which in a few left the potential's cell as it was.", "The states at the Fermi level are averaged over about 0.1 eV.", "A label such as Ga1 counts that element's sites, in the structure's order.", "The formation energy is relative to fcc Ca, hcp Mg and α-Ga.", "Our list of phases has no other structure of this formula, so none was compared."], "structure": {"cell": {"a": 16.402, "b": 5.98, "c": 6.04, "beta": 101.01}, "sites": [["Ca", "4e", 0, 0.2441, 0.25], ["Mg", "8f", 0.1944, 0.483, 0.5881], ["Ga", "8f", 0.0769, 0.264, 0.7894], ["Ga", "8f", 0.1586, 0.0066, 0.0863]], "relaxed_in": "r²SCAN", "before_relaxation": {"source": "a calculated one from the Alexandria database", "space_group": "C2/c", "cell": {"a": 16.619, "b": 6.038, "c": 6.055, "beta": 100.9}, "sites": [["Ca", "4e", 0, 0.2405, 0.25], ["Mg", "8f", 0.1944, 0.4825, 0.5858], ["Ga", "8f", 0.0769, 0.2687, 0.7876], ["Ga", "8f", 0.1589, 0.0066, 0.0856]]}}, "values": {"formation_energy_eV_per_atom": -0.326, "energy_above_hull_meV_per_atom": 38, "cohesive_energy_eV_per_atom": 2.73, "band_gap_eV": 0.0, "states_at_fermi_level_per_eV_per_atom": 0.32, "unenhanced_sommerfeld_coefficient_mJ_per_K2_per_mol_of_atoms": 0.74, "density_g_per_cm3": 4.2, "volume_Å3_per_atom": 20.77, "magnetic_order": "none", "dimensions_of_bonding": 3, "is_polar": false, "nearest_neighbours_Å": {"Ga–Ga": 2.48, "Mg–Ga": 2.79, "Ca–Ga": 3.19}, "neighbours": {"Ca": "12 Ga at 3.19 to 3.33 Å and 2 Mg at 3.73 Å", "Mg": "6 Ga at 2.79 to 3.11 Å, 3 Mg (2 at 3.03 and 1 at 3.60 Å) and 1 Ca at 3.73 Å", "Ga1": "3 Ga (1 at 2.48, 1 at 2.54 and 1 at 2.56 Å), 2 Mg at 2.79 and 2.82 Å and 4 Ca at 3.19 to 3.28 Å", "Ga2": "4 Ga (1 at 2.54, 1 at 2.56 and 2 at 3.02 Å), 4 Mg (2 at 2.81, 1 at 2.99 and 1 at 3.11 Å) and 2 Ca at 3.28 and 3.33 Å"}, "lowest_mixture_of_other_formulas": [{"formula": "CaMgGa3", "space_group": "I-4m2", "share_of_atoms": 0.714, "formation_energy_eV_per_atom": -0.44, "structure_is_from": "OQMD"}, {"formula": "MgGa", "space_group": "Cmcm", "share_of_atoms": 0.286, "formation_energy_eV_per_atom": -0.173, "structure_is_by_analogy": true}], "energy_above_that_mixture_meV_per_atom": 38}, "notes_on_the_results": {"notes": ["The relaxed crystal is itself among the listed phases, one from Alexandria.", "No moments survive from a start with parallel spins."]}, "run_times": {"relaxation_and_ground_state": ["The learned potential PET-MAD, first guess at the structure, which DFT may not use (14 atoms): 12 s on 4 vCPUs (Intel Xeon).", "r²SCAN single point, 4 runs (14 atoms): from 12 s (36 k-points, spin-polarised) to 48 s (120 k-points, spin-polarised, light settings) on 4 vCPUs, summing to 1.8 min.", "r²SCAN relaxation (14 atoms, 147 k-points, 5 steps): 4 s on one H100 GPU.", "r²SCAN single point with band energies (14 atoms, 189 k-points, bands at 258 k-points): 19 s on 16 vCPUs (AMD EPYC).", "Together these used 13 vCPU-minutes and 4 s of an H100."]}}